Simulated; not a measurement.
{"formula": "TiCuBi", "space_group": "Pmma", "property": "orbital make-up of the electronic states", "method": {"name": "r²SCAN+rVV10, with Löwdin's projections of the states", "program": "our DFT code", "known_error": "In our tests on 61 crystals, our DFT code and VASP agreed within 0.05 eV on a centre and 1 point on a share nine times in ten, but another choice of orbitals often changes a share by 10 to 60% of itself, and typically moves a centre by 0.1 eV, or by 0.3 for an early metal's d and 0.7 for a metal's p."}, "notes": ["Our DFT code projects the states on free atoms' orbitals, made orthogonal by Löwdin's method, and our own script averages over energy, so counts and shares are approximate.", "A shell's centre is the mean energy of the middle 80% of its filled states, over all its element's atoms, and its marks are the means around their 10% and 90% points. Its count includes its share of the bonds, so a formally empty shell has one too.", "Energies are from the Fermi level, and states are counted down to −12 eV, or −17 for Ti 3d, Bi 6s and Bi 6p. A shell may have gaps between its marks, so its centre is a mean and needn't be a level. Weight in a distant band can pull a mark far out, and the centre too.", "Densities of states are of both spins, and are converged to about 5%, except beside narrow peaks and in dips. Those at the Fermi level are averaged over about 0.1 eV, so beside a steep edge they take in its tail.", "The rest of the states lies in shells that aren't named, such as most elements' outer s, or in no orbital, as between the atoms. Most metals' empty p shells aren't projected on, so their neighbours' counts and shares take in part of that weight.", "These states are calculated without spin–orbit coupling, which would split Bi 6p.", "The remaining notes are on the crystal's structure and ground state.", "r²SCAN+rVV10 can give a metal moments that are too large, or that the real one lacks, and can choose the wrong order."], "caution": "The crystal's structure or ground state is in some doubt; see the notes after the results.", "structure": {"cell": {"a": 4.051, "b": 3.087, "c": 9.932}, "sites": [["Ti", "2e", 0.25, 0, 0.1502], ["Cu", "2f", 0.25, 0.5, 0.936], ["Bi", "2f", 0.25, 0.5, 0.6669]], "relaxed_in": "r²SCAN+rVV10", "starting_structure": "a calculated one from the Alexandria database"}, "values": {"filled_shells": {"Ti 3d": {"electrons_per_atom": 2.9, "centre_eV": -1.68, "lower_mark_eV": -4.5, "upper_mark_eV": -0.3}, "Cu 3d": {"electrons_per_atom": 9.6, "centre_eV": -3.59, "lower_mark_eV": -4.5, "upper_mark_eV": -2.5}, "Bi 6s": {"electrons_per_atom": 1.8, "centre_eV": -10.84, "lower_mark_eV": -12.4, "upper_mark_eV": -5.5}, "Bi 6p": {"electrons_per_atom": 3.5, "centre_eV": -2.73, "lower_mark_eV": -5.9, "upper_mark_eV": -0.8}}, "states_at_the_fermi_level_per_eV_per_atom": 0.53, "mean_states_per_eV_per_atom_in_ranges_from_the_fermi_level": {"−1.5 to 0 eV": 0.73, "−0.3 to 0 eV": 0.56, "0 to 0.3 eV": 0.5, "0 to 1.5 eV": 0.98}, "shares_at_the_fermi_level_percent": {"Ti 3d": 61, "Bi 6p": 19, "Cu 3d": 8, "Bi 6s": 2, "the rest": 10}, "states_at_the_fermi_level_per_eV_per_atom_of_its_element": {"Ti 3d": 0.97, "Cu 3d": 0.13, "Bi 6s": 0.027, "Bi 6p": 0.31}}, "ground_state": {"method": "r²SCAN+rVV10", "program": "our DFT code", "energy_above_hull_meV_per_atom": 83, "magnetic_order": "ferromagnetic", "kind_of_order_is_decided_in_this_method": false}, "notes_on_the_results": {"notes": ["Within 1.5 eV of the Fermi level the density of states, per eV and atom and averaged over about 0.1 eV, is highest (1.73) at +1.30 eV. Within 1.5 eV of the Fermi level it is lowest (0.49) at +0.25 eV.", "The remaining notes are on the crystal's structure and ground state.", "The magnetic order is undecided, since the lowest states are too close to rank with confidence."]}, "run_times": {"this_property": ["Our DFT code, r²SCAN+rVV10 single point with density of states (6 atoms, 432 k-points, 2,352-point k-mesh for the density of states, spin-polarised): 64 s on 16 vCPUs (Intel Xeon)."]}}